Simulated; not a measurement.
{"formula": "TlFeI3", "space_group": "Pnma", "property": "infrared spectrum", "method": {"name": "r²SCAN+U+rVV10 (U = 2.5 eV on Fe), from the harmonic vibrations at Γ and the Born charges, with those charges from Berry phases, and with the electronic permittivity in PBEsol+U (U = 3.5 eV on Fe)", "program": "dft", "known_error": "In our tests of r²SCAN on 200 measured infrared and Raman lines of 41 crystals, half of the frequencies were within 1.6% and nine in ten within 7%, soft ones worst, but no intensity was compared with a measurement; none of those tests was on a magnet."}, "notes": ["By symmetry, the optical modes are 10Ag + 5B1g + 10B2g + 5B3g, seen in Raman spectra alone; 9B1u + 4B2u + 9B3u, seen in infrared spectra alone; and 5Au, seen in neither.", "Only a few kinds of bond are examined in naming a mode's motion, so it may also stretch others.", "The lines are at their harmonic, transverse frequencies. Stability away from Γ wasn't calculated. Intensities are areas, averaged over directions and for a mole of the formula as it's written. A relative one has the largest as 100, and is null where symmetry forbids the line. Brackets give the direction of the field that is absorbed. Only the main shares of the kinetic energy are given.", "The values leave out spin–orbit coupling.", "The remaining notes are on the crystal's structure and ground state.", "In our tests on five chlorides and bromides, the gap in r²SCAN with a U was up to 1.5 eV too narrow.", "With spin–orbit coupling a gap in r²SCAN+U+rVV10 is usually too narrow, so it needn't be nearer the real one than the gap without.", "r²SCAN+U+rVV10 can choose the wrong magnetic order, or give one to a crystal that really has none."], "caution": "Some of these results are doubtful; see the notes after them.", "values": {"infrared_active_lines": 22, "strongest_line_cm-1": 116, "its_intensity_km_per_mol": 143, "total_intensity_km_per_mol": 546, "highest_polar_longitudinal_frequency_cm-1": 190, "lines": [{"frequency_cm-1": 21, "symmetry": "Ag", "relative_intensity": null, "raman_active": true, "kinetic_energy": "Tl 85%"}, {"frequency_cm-1": 25, "symmetry": "B1g", "relative_intensity": null, "raman_active": true, "kinetic_energy": "Tl 88%"}, {"frequency_cm-1": 26, "symmetry": "Au", "relative_intensity": null, "raman_active": false, "kinetic_energy": "I 50%, Tl 38%"}, {"frequency_cm-1": 26, "symmetry": "B1u (∥ c)", "relative_intensity": 0, "raman_active": false, "kinetic_energy": "I 68%, Tl 18%"}, {"frequency_cm-1": 32, "symmetry": "B3u (∥ a)", "relative_intensity": 11, "raman_active": false, "kinetic_energy": "Tl 76%, I 20%"}, {"frequency_cm-1": 32, "symmetry": "B3g", "relative_intensity": null, "raman_active": true, "kinetic_energy": "Tl 99%"}, {"frequency_cm-1": 35, "symmetry": "B2u (∥ b)", "relative_intensity": 9, "raman_active": false, "kinetic_energy": "Tl 61%, I 31%"}, {"frequency_cm-1": 35, "symmetry": "Ag", "relative_intensity": null, "raman_active": true, "kinetic_energy": "Tl 59%, I 31%"}, {"frequency_cm-1": 36, "symmetry": "B3u (∥ a)", "relative_intensity": 3, "raman_active": false, "kinetic_energy": "Tl 61%, I 39%"}, {"frequency_cm-1": 36, "symmetry": "B2g", "relative_intensity": null, "raman_active": true, "kinetic_energy": "Tl 74%, I 20%"}, {"frequency_cm-1": 36, "symmetry": "Au", "relative_intensity": null, "raman_active": false, "kinetic_energy": "Tl 61%, I 32%"}, {"frequency_cm-1": 41, "symmetry": "B1u (∥ c)", "relative_intensity": 14, "raman_active": false, "kinetic_energy": "Tl 51%, I 44%"}, {"frequency_cm-1": 44, "symmetry": "B2g", "relative_intensity": null, "raman_active": true, "kinetic_energy": "I 68%, Tl 27%"}, {"frequency_cm-1": 45, "symmetry": "Ag", "relative_intensity": null, "raman_active": true, "kinetic_energy": "I 59%, Tl 39%"}, {"frequency_cm-1": 46, "symmetry": "B3u (∥ a)", "relative_intensity": 4, "raman_active": false, "kinetic_energy": "I 75%, Fe 17%"}, {"frequency_cm-1": 48, "symmetry": "B1u (∥ c)", "relative_intensity": 11, "raman_active": false, "kinetic_energy": "Tl 79%, I 21%"}, {"frequency_cm-1": 49, "symmetry": "B2g", "relative_intensity": null, "raman_active": true, "kinetic_energy": "Tl 83%"}, {"frequency_cm-1": 52, "symmetry": "B1g", "relative_intensity": null, "raman_active": true, "kinetic_energy": "I 80%, Fe 15%"}, {"frequency_cm-1": 55, "symmetry": "B3g", "relative_intensity": null, "raman_active": true, "kinetic_energy": "I 82%, Fe 18%"}, {"frequency_cm-1": 59, "symmetry": "B3u (∥ a)", "relative_intensity": 24, "raman_active": false, "kinetic_energy": "I 82%, Tl 17%"}, {"frequency_cm-1": 60, "symmetry": "B1u (∥ c)", "relative_intensity": 9, "raman_active": false, "kinetic_energy": "I 83%, Tl 17%"}, {"frequency_cm-1": 62, "symmetry": "Au", "relative_intensity": null, "raman_active": false, "kinetic_energy": "I 99%"}, {"frequency_cm-1": 63, "symmetry": "Ag", "relative_intensity": null, "raman_active": true, "kinetic_energy": "I 85%"}, {"frequency_cm-1": 63, "symmetry": "B2u (∥ b)", "relative_intensity": 16, "raman_active": false, "kinetic_energy": "I 90%"}, {"frequency_cm-1": 65, "symmetry": "B1g", "relative_intensity": null, "raman_active": true, "kinetic_energy": "I 79%"}, {"frequency_cm-1": 66, "symmetry": "B3g", "relative_intensity": null, "raman_active": true, "kinetic_energy": "I 85%"}, {"frequency_cm-1": 67, "symmetry": "B2g", "relative_intensity": null, "raman_active": true, "kinetic_energy": "I 88%"}, {"frequency_cm-1": 69, "symmetry": "B2u (∥ b)", "relative_intensity": 0, "raman_active": false, "kinetic_energy": "I 99%"}, {"frequency_cm-1": 70, "symmetry": "B3g", "relative_intensity": null, "raman_active": true, "kinetic_energy": "I 100%"}, {"frequency_cm-1": 70, "symmetry": "Au", "relative_intensity": null, "raman_active": false, "kinetic_energy": "I 98%"}, {"frequency_cm-1": 71, "symmetry": "B1g", "relative_intensity": null, "raman_active": true, "kinetic_energy": "I 96%"}, {"frequency_cm-1": 73, "symmetry": "Ag", "relative_intensity": null, "raman_active": true, "kinetic_energy": "I 94%"}, {"frequency_cm-1": 75, "symmetry": "B2g", "relative_intensity": null, "raman_active": true, "kinetic_energy": "I 86%"}, {"frequency_cm-1": 76, "symmetry": "Ag", "relative_intensity": null, "raman_active": true, "kinetic_energy": "I 80%"}, {"frequency_cm-1": 82, "symmetry": "B3u (∥ a)", "relative_intensity": 4, "raman_active": false, "kinetic_energy": "I 90%"}, {"frequency_cm-1": 83, "symmetry": "B2g", "relative_intensity": null, "raman_active": true, "kinetic_energy": "I 89%"}, {"frequency_cm-1": 85, "symmetry": "B3u (∥ a)", "relative_intensity": 0, "raman_active": false, "kinetic_energy": "I 99%"}, {"frequency_cm-1": 86, "symmetry": "B1u (∥ c)", "relative_intensity": 1, "raman_active": false, "kinetic_energy": "I 93%"}, {"frequency_cm-1": 94, "symmetry": "B1u (∥ c)", "relative_intensity": 0, "raman_active": false, "kinetic_energy": "I 99%"}, {"frequency_cm-1": 96, "symmetry": "Ag", "relative_intensity": null, "raman_active": true, "kinetic_energy": "I 92%"}, {"frequency_cm-1": 98, "symmetry": "B2g", "relative_intensity": null, "raman_active": true, "kinetic_energy": "I 94%"}, {"frequency_cm-1": 113, "symmetry": "B1u (∥ c)", "relative_intensity": 0, "raman_active": false, "kinetic_energy": "I 99%"}, {"frequency_cm-1": 115, "symmetry": "B3u (∥ a)", "relative_intensity": 0, "raman_active": false, "kinetic_energy": "I 99%"}, {"frequency_cm-1": 115, "symmetry": "B2g", "relative_intensity": null, "raman_active": true, "kinetic_energy": "I 97%"}, {"frequency_cm-1": 116, "symmetry": "Au", "relative_intensity": null, "raman_active": false, "kinetic_energy": "Fe 79%, I 21%", "motion": "stretches Fe–I"}, {"frequency_cm-1": 116, "symmetry": "B2u (∥ b)", "relative_intensity": 100, "raman_active": false, "kinetic_energy": "Fe 79%, I 21%", "motion": "stretches Fe–I"}, {"frequency_cm-1": 117, "symmetry": "Ag", "relative_intensity": null, "raman_active": true, "kinetic_energy": "I 100%"}, {"frequency_cm-1": 121, "symmetry": "B3g", "relative_intensity": null, "raman_active": true, "kinetic_energy": "Fe 67%, I 33%", "motion": "stretches Fe–I"}, {"frequency_cm-1": 122, "symmetry": "B1g", "relative_intensity": null, "raman_active": true, "kinetic_energy": "Fe 67%, I 33%", "motion": "stretches Fe–I"}, {"frequency_cm-1": 132, "symmetry": "B3u (∥ a)", "relative_intensity": 75, "raman_active": false, "kinetic_energy": "Fe 84%, I 16%", "motion": "stretches Fe–I"}, {"frequency_cm-1": 136, "symmetry": "B1u (∥ c)", "relative_intensity": 0, "raman_active": false, "kinetic_energy": "Fe 81%, I 18%", "motion": "stretches Fe–I"}, {"frequency_cm-1": 140, "symmetry": "B2g", "relative_intensity": null, "raman_active": true, "kinetic_energy": "Fe 75%, I 24%", "motion": "stretches Fe–I"}, {"frequency_cm-1": 140, "symmetry": "Ag", "relative_intensity": null, "raman_active": true, "kinetic_energy": "Fe 75%, I 24%", "motion": "stretches Fe–I"}, {"frequency_cm-1": 171, "symmetry": "B1u (∥ c)", "relative_intensity": 94, "raman_active": false, "kinetic_energy": "Fe 84%, I 16%", "motion": "stretches Fe–I"}, {"frequency_cm-1": 172, "symmetry": "Ag", "relative_intensity": null, "raman_active": true, "kinetic_energy": "Fe 80%, I 20%", "motion": "stretches Fe–I"}, {"frequency_cm-1": 179, "symmetry": "B2g", "relative_intensity": null, "raman_active": true, "kinetic_energy": "Fe 79%, I 20%", "motion": "stretches Fe–I"}, {"frequency_cm-1": 188, "symmetry": "B3u (∥ a)", "relative_intensity": 6, "raman_active": false, "kinetic_energy": "Fe 81%, I 18%", "motion": "stretches Fe–I"}]}, "structure": {"cell": {"a": 9.966, "b": 4.266, "c": 15.858}, "sites": [["Tl", "4c", 0.0512, 0.25, 0.1715], ["Fe", "4c", 0.3392, 0.25, 0.947], ["I", "4c", 0.223, 0.25, 0.7895], ["I", "4c", 0.3286, 0.25, 0.507], ["I", "4c", 0.4767, 0.25, 0.104]], "relaxed_in": "r²SCAN+U+rVV10 (U = 2.5 eV on Fe)", "starting_structure": "a measured one from the Crystallography Open Database"}, "ground_state": {"method": "r²SCAN+U+rVV10", "program": "dft", "energy_above_hull_meV_per_atom": 0, "magnetic_order": "antiferromagnetic"}, "notes_on_the_results": {"notes": ["HSE06 gave no electronic permittivity. The response to a field didn't converge with the k-points of our usual mesh, and no finer one was run. So PBEsol stood in for HSE06, with a U of 3.5 eV on Fe. In our tests PBEsol+U's value was 8 to 34% above HSE06's in seven magnets, and 81% in one with a narrow gap, so it doesn't compare well with another crystal's in HSE06.", "The second strongest line, at 171 cm⁻¹, is 94% as strong as the strongest, so a small error could make them change places.", "The Born charges, as means over directions and each element's atoms, are 2.18 for Tl, 2.40 for Fe and −1.53 for I. A line's dipole needn't follow from the mean Born charges, since their principal values run from −2.00 to −1.06 for I.", "The remaining notes are on the crystal's structure and ground state.", "The ground state's band edges weren't searched for again with spin–orbit coupling, so its gap with that may be too wide."]}, "run_times": {"this_property": ["r²SCAN+U+rVV10 finite-difference Γ-point phonons with their ground state (20 atoms, 30 k-points, spin-polarised): 15 min on 16 vCPUs (AMD EPYC).", "r²SCAN+U+rVV10 single point with Berry-phase polarisation, 21 runs (20 atoms, 42 k-points, spin-polarised): 35 s to 3.0 min each on 16 vCPUs, summing to 27 min.", "HSE06 single point (20 atoms, 8 k-points, spin-polarised): 21 min on 16 vCPUs (Intel Xeon).", "HSE06 DFPT permittivity and Born charges with their ground state (20 atoms, 8 k-points, spin-polarised): 2.5 h on 32 vCPUs (AMD EPYC).", "PBEsol+U single point, 4 runs (20 atoms, spin-polarised): from 19 s (8 k-points, light settings) to 58 s (16 k-points) on 4 vCPUs (Intel Xeon), summing to 2.3 min.", "PBEsol+U single point (20 atoms, 60 k-points, spin-polarised): 23 s on 16 vCPUs (Intel Xeon).", "PBEsol+U search for the lowest filling of the orbitals, 2 runs (20 atoms, 6 k-points, spin-polarised, light settings): 52 s to 6.8 min each on 4 vCPUs (Intel Xeon).", "PBEsol+U single point with band energies, 3 runs (20 atoms, 60 k-points, spin-polarised): from 15 s (bands at 9 k-points) to 59 s (bands at 53 k-points) on 16 vCPUs, summing to 99 s.", "PBEsol+U DFPT permittivity and Born charges with their ground state (20 atoms, 8 k-points, spin-polarised): 7.9 min on 16 vCPUs (Intel Xeon).", "PBEsol+U DFPT permittivity and Born charges with their ground state (20 atoms, 30 k-points, 96-point k-mesh for the field's response in a reduced basis, spin-polarised): 18 min on 32 vCPUs (Intel Xeon).", "Together these used 110 vCPU-hours."]}}